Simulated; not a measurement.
{"formula": "SrSn2As2", "space_group": "R-3m", "property": "Raman spectrum", "method": {"name": "harmonic modes at Γ, from force constants by displacements in r²SCAN+rVV10", "program": "The DFT code, with our own scripts for the modes and their symmetries", "known_error": "In our tests on 8 metals, half of 23 measured Raman lines were met within 2.1%, but three were 13 to 15% off."}, "notes": ["Only a few kinds of bond are examined in naming a mode's motion, so it may also stretch others.", "The lines' areas aren't calculated.", "The k-points can move a metal's low modes far: in our tests a denser mesh raised one by half in one metal, and made a large imaginary one real in another.", "The values leave out spin–orbit coupling."], "caution": "Some of these results are doubtful; see the notes after them.", "values": {"lines_allowed_by_symmetry": 4, "strongest_line_cm-1": null, "strongest_line_percent_of_area": null, "strongest_line_efficiency_1e-9_per_cm_per_sr": null, "total_efficiency_1e-9_per_cm_per_sr": null, "lines": [{"frequency_cm-1": 64, "symmetry": "Eg", "kinetic_energy_and_motion": "Sn 80%, As 20%"}, {"frequency_cm-1": 92, "symmetry": "A1g", "kinetic_energy_and_motion": "Sn 64%, As 36%"}, {"frequency_cm-1": 161, "symmetry": "Eg", "kinetic_energy_and_motion": "As 80%, Sn 20%; stretches Sn–As"}, {"frequency_cm-1": 195, "symmetry": "A1g", "kinetic_energy_and_motion": "As 64%, Sn 36%; stretches Sn–As"}], "optical_modes_by_where_symmetry_allows_them": {"Raman": "2A1g + 2Eg", "infrared": "2A2u + 2Eu"}}, "structure": {"cell": {"a": 4.225, "c": 26.698}, "sites": [["Sr", "3a", 0, 0, 0], ["Sn", "6c", 0, 0, 0.2088], ["As", "6c", 0, 0, 0.4072]], "relaxed_in": "r²SCAN+rVV10", "starting_structure": "a measured one from the Crystallography Open Database"}, "ground_state": {"method": "r²SCAN+rVV10", "program": "dft", "energy_above_hull_meV_per_atom": 0, "magnetic_order": "none"}, "notes_on_the_results": {"notes": ["In r²SCAN+rVV10 the crystal has no gap, so any laser would be in resonance.", "A separate calculation of its harmonic spectrum, by frozen waves, found no imaginary mode at its own wavevectors.", "The remaining notes are on the crystal's structure and ground state.", "The ground state's bands, in r²SCAN+rVV10, touch or overlap only slightly, and that functional can close a real gap."]}, "run_times": {"this_property": ["r²SCAN+rVV10 finite-difference Γ-point phonons with their ground state (5 atoms, 722 k-points): 76 s on 16 vCPUs (AMD EPYC)."]}}